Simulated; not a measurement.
{"formula": "NiI2", "space_group": "R-3m", "property": "surface energy and band edges", "of": {"face": "(1 0 -1 10)", "termination": "I, with Ni at 0.77 Å beneath it as cut"}, "method": {"name": "r²SCAN+U+rVV10 (U = 2.4 eV on Ni) on a slab, with HSE06 for the band edges that are marked so", "program": "dft", "known_error": "Magnets with a gap are untested, and on ten faces of other crystals ionisation energies were on average 0.8 eV too low in r²SCAN and 0.4 eV off in HSE06, and up to 1.7 and 1.1 too low. No slab in those tests had a U."}, "notes": ["The slab was started in the crystal's magnetic order, and no other was tried at the face.", "The band edges are the crystal's own, and leave out the face's states in the gap.", "Layers, chains or molecules can stay where the learned potential left them, with forces under the limit, so the outer atoms' moves are unsure.", "The moments are sizes, for each element's outermost atoms, however deep those lie. Each is within a sphere whose radius is about 0.4 of its atom's shortest bond, so a change in that bond at the face changes the value by that alone.", "The cut parts a slightly buckled plane of atoms, and a face that ends in the whole plane can have very different values.", "The cut breaks 3.8 Ni–I (2.76 Å) bonds per nm², for the two new faces together.", "With a U, the d or f electrons at a face may have several states, and no other was sought.", "The slab is bare and stoichiometric. A learned potential (PET-OMat) chose its cut and starting positions, from which r²SCAN+U+rVV10 relaxed it, with its middle held. A reconstruction may have been missed.", "The remaining notes are on the crystal's structure and ground state.", "In our tests on five chlorides and bromides, the gap in r²SCAN with a U was up to 1.5 eV too narrow.", "With spin–orbit coupling a gap in r²SCAN+U+rVV10 is usually too narrow, so it needn't be nearer the real one than the gap without.", "r²SCAN+U+rVV10 can choose the wrong magnetic order, or give one to a crystal that really has none."], "caution": "Some of these results are doubtful; see the notes after them.", "values": {"surface_energy_J_per_m2": 0.24, "ionisation_energy_eV": 6.03, "electron_affinity_eV": 4.41, "ionisation_energy_hse06_eV": 6.34, "electron_affinity_hse06_eV": 3.97, "gap_at_face_eV": 1.44, "filled_surface_states_above_valence_top_eV": 0.19, "tensile_surface_stress_averaged_over_directions_N_per_m": 0.2, "outer_atoms_move_out_from_slab_middle_A": {"I": -0.01}, "moment_within_spheres_of_topmost_atoms_μB": {"Ni": 1.54}, "their_moment_within_spheres_in_the_crystal_μB": {"Ni": 1.52}}, "structure": {"cell": {"a": 3.948, "c": 19.913}, "sites": [["Ni", "3a", 0, 0, 0], ["I", "6c", 0, 0, 0.2555]], "relaxed_in": "r²SCAN+U+rVV10 (U = 2.4 eV on Ni)", "starting_structure": "a calculated one from the Materials Project", "slab": {"atoms": 60, "thickness_A": 17.2, "surface_cell": {"a": 3.95, "b": 26.38, "gamma": 90.0}}}, "ground_state": {"method": "r²SCAN+U+rVV10", "program": "dft", "energy_above_hull_meV_per_atom": 0, "magnetic_order": "antiferromagnetic"}, "notes_on_the_results": {"notes": ["The values leave out spin–orbit coupling, which takes the crystal's gap from 1.63 to 1.29 eV, and can move both band edges.", "Another cut of this face, which the learned potential puts about as low or lower, wasn't calculated to the end or failed a check."]}, "run_times": {"this_property": ["The learned potential PET-OMat, first guess at the structure, which DFT may not use (6 atoms): 10 s on 4 vCPUs (AMD EPYC).", "The learned potential PET-OMat, screening and relaxations of candidate slabs, 3 runs (at most 96 atoms): from 55 s (1 face) to 1.7 min (12 faces) on 16 vCPUs, summing to 3.9 min.", "r²SCAN+U+rVV10 relaxation in a fixed cell (6 atoms, 25 k-points, spin-polarised, cell with vacuum, 2 steps): 18 s on 4 vCPUs (AMD EPYC).", "r²SCAN+U+rVV10 relaxation in a fixed cell, 6 runs (spin-polarised, cell with vacuum): from 12 s (12 atoms, 25 k-points, 2 steps) to 3.1 min (42 atoms, 5 k-points, 5 steps) on 16 vCPUs (AMD EPYC), summing to 7.7 min.", "r²SCAN+U+rVV10 single point, 7 runs (spin-polarised): from 11 s (6 atoms, 72 k-points) to 42 s (24 atoms, 4 k-points, cell with vacuum) on 4 vCPUs (AMD EPYC), summing to 2.3 min.", "r²SCAN+U+rVV10 single point, 6 runs (spin-polarised, cell with vacuum): from 27 s (24 atoms, 12 k-points) to 93 s (42 atoms, 6 k-points) on 16 vCPUs (AMD EPYC), summing to 5.6 min.", "r²SCAN+U+rVV10 single point with band energies, 3 runs (spin-polarised, cell with vacuum): from 13 s (12 atoms, 36 k-points, bands at 16 k-points) to 3.7 min (60 atoms, 6 k-points, bands at 15 k-points) on 16 vCPUs (AMD EPYC), summing to 5.7 min.", "r²SCAN+U+rVV10 single point with band energies (6 atoms, 49 k-points, bands at 1 k-point, spin-polarised): 10 s on 4 vCPUs (AMD EPYC).", "HSE06 single point with band energies (6 atoms, 49 k-points, bands at 5 k-points, spin-polarised): 25 s on 16 vCPUs (AMD EPYC).", "HSE06 single point, 3 runs (spin-polarised, cell with vacuum): from 33 s (6 atoms, 16 k-points) to 12 min (42 atoms, 4 k-points) on 16 vCPUs (AMD EPYC), summing to 15 min.", "Together these used 10 vCPU-hours.", "These runs were for 4 cuts of its faces together."]}}